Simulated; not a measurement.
{"formula": "CuCl2·2H2O", "space_group": "Pmna", "property": "magnetic ground state among collinear orders", "method": {"name": "r²SCAN+rVV10", "program": "dft", "known_error": "On insulators without a U in our tests, it told rightly whether a magnet has a net moment or is an antiferromagnet in 124 of 135, missed measured ordered moments by 0.4 μB on average, and gave an order to 9 of 22 that really have none. Its competing phases and elements may have used any of our builds. Put on one zero, their energies agreed within 0.13 meV per atom in nine of ten, but about one magnetic run in fifty ended in another state."}, "notes": ["The moments are spins alone, and a site's is that within a sphere whose radius is about 0.4 of its atom's shortest bond.", "Without a U, the gap in r²SCAN+rVV10 of a compound with moments on an open d shell can be several times too narrow."], "caution": "Some of these results are doubtful; see the notes after them.", "values": {"magnetic_order": "antiferromagnetic", "kind_of_order_is_decided_in_this_method": true, "net_moment_μB_per_formula_unit": 0.0, "site_moments_μB": {"Cu": [0.68, -0.68], "Cl": [0.08, -0.08]}, "list_of_orders": [{"order": "the ground state's order (spins opposed in all of the Cu–Cu pairs at 3.70 Å, none at 5.39 Å and none at 7.24 Å)", "energy_meV_per_magnetic_atom": -1.2}, {"order": "spins opposed in all of the Cu–Cu pairs at 3.70 Å, half at 5.39 Å and none at 7.24 Å", "energy_meV_per_magnetic_atom": -1.1}, {"order": "spins opposed in all of the Cu–Cu pairs at 3.70 Å, all at 5.39 Å and none at 7.24 Å", "energy_meV_per_magnetic_atom": -1.1}, {"order": "spins opposed in none of the Cu–Cu pairs at 3.70 Å, half at 5.39 Å and all at 7.24 Å", "energy_meV_per_magnetic_atom": -0.8}, {"order": "parallel spins", "energy_meV_per_magnetic_atom": 0}]}, "structure": {"cell": {"a": 7.978, "b": 3.699, "c": 7.24}, "sites": [["Cu", "2a", 0, 0, 0], ["O", "4e", 0.241, 0, 0], ["H", "8i", 0.1883, 0.1388, 0.4156], ["Cl", "4h", 0, 0.3888, 0.2458]], "relaxed_in": "r²SCAN+rVV10", "starting_structure": "a measured one from the Crystallography Open Database"}, "measured": ["The measured magnetic order is antiferromagnetic, by magnetic susceptibility, on a powder, at low temperature (Schmitt et al., arXiv:0905.4038, 2009).", "A real order can be non-collinear, or repeat over a longer distance than any of the few arrangements that are calculated."], "ground_state": {"method": "r²SCAN+rVV10", "program": "dft", "energy_above_hull_meV_per_atom": 0}, "notes_on_the_results": {"notes": ["By their coarse meshes of k-points, the list's energies can be several meV off.", "Spins are opposed in all of the Cu–Cu pairs at 3.70 Å. The spins form alternating (010) layers, 3.7 Å apart.", "This is the lowest state found from nine collinear starts. The list's distances and energies, per Cu, are from rougher runs with fewer k-points, on the structure relaxed from parallel spins. With the full k-points, and relaxed only where that promised a gain, this state lies 1.2 meV per Cu below parallel spins. Relaxing this order promised next to no gain, so its structure is the one to which the parallel start relaxed. The list leaves out further states, from +0.7 up."]}}